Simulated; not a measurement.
{"formula": "TiPdCuGa", "space_group": "F-43m", "property": "plasma frequency and Fermi velocity", "method": {"name": "r²SCAN", "program": "The DFT code and BoltzTraP2 26.3.1", "known_error": "In our tests on 28 metals, its plasma frequencies missed the measured ones by 13% in the median and were mostly too high, most of all in the magnets Fe and FeSn, at 1.7 and 2.6 times the measured."}, "notes": ["BoltzTraP2 interpolated the bands from 120 irreducible k-points. The sums over the Fermi surface are at 300 K, without spin–orbit coupling. The plasma frequency is Drude's, unscreened. All electrons are taken to have one mean free path λ, which isn't calculated. Correlations that make electrons heavier are left out."], "structure": {"cell": {"a": 6.096}, "sites": [["Ti", "4a", 0, 0, 0], ["Pd", "4c", 0.25, 0.25, 0.25], ["Cu", "4d", 0.75, 0.75, 0.75], ["Ga", "4b", 0.5, 0.5, 0.5]], "relaxed_in": "r²SCAN", "starting_structure": "a calculated one from the Alexandria database"}, "values": {"plasma_frequency_eV": 3.25, "rms_fermi_velocity_1e5_m_per_s": 3.67, "resistivity_times_mean_free_path_1e-16_ohm_m2": 17.6}, "ground_state": {"method": "r²SCAN", "program": "dft", "energy_above_hull_meV_per_atom": 24, "magnetic_order": "none"}, "notes_on_the_results": {"notes": ["On their own k-mesh, these sums have 0.43 states per eV and atom at the Fermi level."]}, "run_times": {"this_property": ["r²SCAN single point with band energies, 3 runs (4 atoms, 9×9×9 k-mesh): from 7 s (bands at 56 k-points) to 13 s (bands at 320 k-points) on 4 vCPUs (AMD EPYC), summing to 29 s.", "BoltzTraP2, band interpolation and Boltzmann transport, 2 runs (4 atoms, 3 bands): 7 s (56 irreducible k-points) and 7 s (120 irreducible k-points) on 4 vCPUs (AMD EPYC).", "Together these used 2.9 vCPU-minutes."]}}